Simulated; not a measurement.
{"formula": "Rb2AgPbCl6", "space_group": "P2_1/c", "property": "electric field gradients and quadrupole couplings", "method": {"name": "r²SCAN+rVV10", "program": "dft", "known_error": "In our tests on 74 crystals, 83 quadrupole couplings of various elements lay typically 10% from the measured ones, and within 25% four times in five, though small ones can be far off."}, "notes": ["The gradients are for atoms at rest. Vzz is the tensor's principal value of largest size. A coupling is the size of eQVzz/h, for the isotope's tabulated quadrupole moment Q (Stone, IAEA, INDC(NDS)-0833, 2021). A site's number counts its element's sites in the structure's order.", "Spin–orbit coupling is left out, which can move the gradients at and beside Pb. In our tests it moved some heavy elements' by next to nothing, and Bi's in Bi₂Se₃ by over half."], "caution": "Some of these results are doubtful; see the notes after them.", "structure": {"cell": {"a": 7.35, "b": 7.502, "c": 12.786, "beta": 124.83}, "sites": [["Rb", "4e", 0.2365, 0.0484, 0.7494], ["Ag", "2a", 0, 0, 0], ["Pb", "2d", 0.5, 0, 0.5], ["Cl", "4e", 0.1727, 0.215, 0.4695], ["Cl", "4e", 0.2574, 0.7046, 0.4715], ["Cl", "4e", 0.2995, 0.0045, 0.2432]], "relaxed_in": "r²SCAN+rVV10", "starting_structure": "a calculated one from the Open Quantum Materials Database"}, "values": {"sites": {"Rb": {"Vzz_1e21_V_per_m2": 1.59, "asymmetry": 0.56, "isotope": "87Rb", "quadrupole_coupling_size_MHz": 5.12, "highest_NQR_line_MHz": 2.69}, "Ag": {"Vzz_1e21_V_per_m2": null}, "Pb": {"Vzz_1e21_V_per_m2": null}, "Cl1": {"Vzz_1e21_V_per_m2": 13.7, "asymmetry": 0.02, "Vzz_axis": "towards a neighbouring Pb", "isotope": "35Cl", "quadrupole_coupling_size_MHz": 27.0, "highest_NQR_line_MHz": 13.5}, "Cl2": {"Vzz_1e21_V_per_m2": 13.9, "asymmetry": 0.02, "Vzz_axis": "towards a neighbouring Pb", "isotope": "35Cl", "quadrupole_coupling_size_MHz": 27.4, "highest_NQR_line_MHz": 13.7}, "Cl3": {"Vzz_1e21_V_per_m2": 14.4, "asymmetry": 0.05, "Vzz_axis": "along its bonds to Ag and Pb", "isotope": "35Cl", "quadrupole_coupling_size_MHz": 28.5, "highest_NQR_line_MHz": 14.2}}}, "ground_state": {"method": "r²SCAN+rVV10", "program": "dft", "energy_above_hull_meV_per_atom": 28, "magnetic_order": "none"}, "notes_on_the_results": {"notes": ["In 10²¹ V/m², Vzz comes out as +0.25 (asymmetry 0.95) at Ag and +0.85 (asymmetry 0.74) at Pb. That isn't given as a value, since it changes much with the k-points.", "By Löwdin's projections, Cl1's p orbital along the axis of Vzz holds 1.69 electrons, and the two across it 1.94 each on average; Cl2's p orbital along the axis of Vzz holds 1.69 electrons, and the two across it 1.94 each on average; Cl3's p orbital along the axis of Vzz holds 1.68 electrons, and the two across it 1.94 each on average. These counts move charge from anions to cations, so they compare only between sites with like neighbours, and to about 0.03 electron. In our tests such counts followed large changes of a gradient, but not always those of about 10%.", "At Rb, a coarser mesh of k-points may change the gradient by up to a quarter, or by 0.04 × 10²¹ V/m² where it is small.", "Where the asymmetry is near 1, Vzz's sign and axis say little.", "The remaining notes are on the crystal's structure and ground state.", "In our runs, under 1% of the halogen-rich crystals that began from a measured structure were metals without moments. So the real crystal may distort, split its valences or take moments, and have a gap, though HSE06 seldom opened one in such a metal's own structure."]}, "run_times": {"this_property": ["r²SCAN+rVV10 single point with electric field gradients, 2 runs (20 atoms): 28 s (150 k-points) and 50 s (350 k-points) on 16 vCPUs (Intel Xeon).", "r²SCAN+rVV10 single point (20 atoms, 150 k-points): 46 s on 16 vCPUs (Intel Xeon).", "Together these used 33 vCPU-minutes."]}}